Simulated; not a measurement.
{"formula": "SnO", "space_group": "Pbcm", "property": "relaxed structure and formation energy", "method": {"name": "r²SCAN+rVV10", "program": "our DFT code", "known_error": "On layered crystals in our tests, it missed measured formation enthalpies by 0.08 eV per atom and volumes by 1.9% on average. Its competing phases and elements may have used any of our builds. Put on one zero, their energies agreed within 0.13 meV per atom in nine of ten, but about one magnetic run in fifty ended in another state."}, "notes": ["A learned potential took the relaxation's first steps, and DFT finished it. No distortion of lower symmetry was looked for, except any that an order of spins or orbitals brings, so the crystal may be unstable against one.", "The values with spin–orbit coupling rest on a further run, with no atom moved. All the others leave it out. In our tests on six compounds, our DFT code and VASP differed by 0.01 eV per atom on average in the coupling's effect on the formation energy.", "The hull is built from a list of measured and predicted phases of these elements, in the same method. Most of those were relaxed by a learned potential and then loosely by DFT, which in a few left the potential's cell as it was.", "The formation energy is relative to grey Sn and O₂ molecules.", "The gap in r²SCAN+rVV10 is typically 20 to 30% too narrow, by our tests."], "values": {"formation_energy_eV_per_atom": -1.375, "energy_above_hull_meV_per_atom": 90, "cohesive_energy_eV_per_atom": 4.53, "band_gap_eV": 1.89, "gap_is_direct": false, "least_direct_gap_eV": 2.01, "density_g_per_cm3": 6.31, "volume_Å3_per_atom": 17.72, "magnetic_order": "none", "formation_energy_with_spin_orbit_eV_per_atom": -1.363, "band_gap_with_spin_orbit_eV": 1.87, "least_direct_gap_with_spin_orbit_eV": 2.0, "dimensions_of_bonding": 2, "is_polar": false, "nearest_neighbours_Å": {"Sn–O": 2.13}, "neighbours": {"Sn": "4 O (1 at 2.13, 1 at 2.16 and 2 at 2.35 Å) [SnO₄, all to one side, with angles of 74, 79, 92 and 140°]", "O": "4 Sn (1 at 2.13, 1 at 2.16 and 2 at 2.35 Å)"}, "shortest_distances_of_other_pairs_Å": {"Sn–Sn": 3.37}, "lowest_mixture_of_other_formulas": [{"formula": "SnO2", "space_group": "P4_2/mnm", "share_of_atoms": 0.75, "formation_energy_eV_per_atom": -1.953, "structure_is_from": "the Materials Project"}, {"formula": "Sn", "share_of_atoms": 0.25}], "energy_above_that_mixture_meV_per_atom": 90}, "measured": ["Measured on SnO (P4/nmm): band gap 0.7 eV (indirect, optical absorption).", "Measured on SnO (P4/nmm): band gap 0.7 eV.", "Measured on SnO (P4/nmm): cohesive energy 833 kJ/mol (heats of formation).", "Measured on SnO (P4/nmm): cohesive energy 4.32 eV per atom (heats of formation).", "Measured on SnO (P4/nmm): cohesive energy 4.338 eV per atom (enthalpy of atomisation at 298.15 K).", "Measured on SnO (tP4, P4/nmm): density 6.45 g/cm³.", "Measured on SnO (tetragonal, P4/nmm): density 6.45 g/cm³ (298 K).", "Measured on SnO (P4/nmm): density 6.53 g/cm³ (specific gravity).", "Measured on SnO (P4/nmm): formation enthalpy -285.8 kJ/mol (298 K).", "Measured on SnO (P4/nmm): formation enthalpy -68.4 kcal/mol (single crystal, 298 K).", "Measured on SnO (P4/nmm): smallest direct gap 2.27 eV.", "Measured on SnO (P4/nmm): volume 17.46 Å³/atom (diffraction).", "Measured on SnO (P4/nmm): volume 18.13 Å³/atom (296 K, diffraction)."], "structure": {"cell": {"a": 5.86, "b": 5.486, "c": 4.41}, "sites": [["Sn", "4d", 0.2262, 0.0174, 0.25], ["O", "4d", 0.1175, 0.3929, 0.25]], "relaxed_in": "r²SCAN+rVV10", "before_relaxation": {"source": "a calculated one from the Open Quantum Materials Database", "space_group": "Pbcm", "cell": {"a": 5.72, "b": 5.447, "c": 4.463}, "sites": [["Sn", "4d", 0.2351, 0.0132, 0.25], ["O", "4d", 0.1257, 0.3971, 0.25]]}}, "notes_on_the_results": {"notes": ["Through its 4 O, Sn shares edges with 4 Sn, and corners with 4 Sn (Sn–O–Sn 126 to 140°).", "The strongest bonds, judged by their lengths, form layers, and the shortest contact between those is Sn–Sn at 3.90 Å.", "Another structure of this formula, a measured one (COD 1100021) in space group P4/nmm, lies 51 meV per atom below the crystal. That structure has a formation energy of −1.426 eV per atom and 17.2 Å³ per atom, and is listed with 4 atoms in its primitive cell. On its own mesh of k-points, that structure's gap is 0.1 eV in r²SCAN+rVV10 (a full calculation, which looks between those k-points, may find it up to 1 eV narrower, or closed).", "No moments survive from a start with parallel spins.", "The band gap is indirect, from a point near k = (0.07, 0.3, 0) to a point near k = (0.5, 0.43, 0.36). The least direct gap lies at a point near k = (0.27, 0, 0). Here k is in the reciprocal axes of the conventional cell."]}, "run_times": {"relaxation_and_ground_state": ["The learned potential PET-MAD, first guess at the structure, which DFT may not use (8 atoms): 12 s on 4 vCPUs (AMD EPYC).", "Our DFT code, r²SCAN+rVV10 single point, 2 runs (8 atoms): 6 s (48 k-points) and 8 s (72 k-points, spin-polarised) on 4 vCPUs (AMD EPYC).", "Our DFT code, r²SCAN+rVV10 relaxation (8 atoms, 72 k-points, 8 steps): 13 s on 4 vCPUs (AMD EPYC).", "Our DFT code, r²SCAN+rVV10 relaxation (8 atoms, 280 k-points, 2 steps): 6 s on 16 vCPUs (AMD EPYC).", "Our DFT code, r²SCAN+rVV10 single point with band energies, 3 runs (8 atoms, 72 k-points): from 6 s (bands at 10 k-points) to 11 s (bands at 104 k-points) on 4 vCPUs (AMD EPYC), summing to 26 s.", "Our DFT code, r²SCAN+rVV10+SOC single point with band energies (8 atoms, 48 k-points, bands at 15 k-points): 6 s on 16 vCPUs (AMD EPYC).", "Together these used 7.5 vCPU-minutes."]}}